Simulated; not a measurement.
{"formula": "Cu2Al2TeSe3", "space_group": "C2", "property": "infrared spectrum", "method": {"name": "r²SCAN, from the harmonic vibrations at Γ and the Born charges", "program": "dft", "known_error": "In our tests of r²SCAN on 200 measured infrared and Raman lines of 41 crystals, half of the frequencies were within 1.6% and nine in ten within 7%, soft ones worst, but no intensity was compared with a measurement."}, "notes": ["By symmetry, the optical modes are 10A + 11B, seen in both Raman and infrared spectra.", "Only a few kinds of bond are examined in naming a mode's motion, so it may also stretch others.", "The lines are at their harmonic, transverse frequencies. Stability away from Γ wasn't calculated. Intensities are areas, averaged over directions and for a mole of the formula as it's written. A relative one has the largest as 100. Brackets give the direction of the field that is absorbed. Only the main shares of the kinetic energy are given.", "The values leave out spin–orbit coupling.", "The remaining notes are on the crystal's structure and ground state.", "r²SCAN puts Cu's and Ag's filled d levels too high, so such a compound's gap is typically 0.6 to 1.1 eV too narrow, and can close."], "caution": "Some of these results are doubtful; see the notes after them.", "values": {"infrared_active_lines": 21, "strongest_line_cm-1": 314, "its_intensity_km_per_mol": 460, "total_intensity_km_per_mol": 1892, "highest_polar_longitudinal_frequency_cm-1": 374, "lines": [{"frequency_cm-1": 63, "symmetry": "B (⊥ b)", "relative_intensity": 0, "raman_active": true, "kinetic_energy": "Cu 53%, Se 28%, Te 16%"}, {"frequency_cm-1": 63, "symmetry": "A (∥ b)", "relative_intensity": 0, "raman_active": true, "kinetic_energy": "Cu 57%, Se 28%"}, {"frequency_cm-1": 87, "symmetry": "B (⊥ b)", "relative_intensity": 0, "raman_active": true, "kinetic_energy": "Cu 39%, Te 27%, Se 21%"}, {"frequency_cm-1": 92, "symmetry": "A (∥ b)", "relative_intensity": 0, "raman_active": true, "kinetic_energy": "Cu 62%, Se 19%"}, {"frequency_cm-1": 101, "symmetry": "B (⊥ b)", "relative_intensity": 0, "raman_active": true, "kinetic_energy": "Se 36%, Cu 26%, Te 23%"}, {"frequency_cm-1": 109, "symmetry": "A (∥ b)", "relative_intensity": 0, "raman_active": true, "kinetic_energy": "Se 57%, Cu 22%, Al 19%"}, {"frequency_cm-1": 151, "symmetry": "B (⊥ b)", "relative_intensity": 4, "raman_active": true, "kinetic_energy": "Cu 51%, Se 39%", "motion": "stretches Cu–Se"}, {"frequency_cm-1": 155, "symmetry": "A (∥ b)", "relative_intensity": 2, "raman_active": true, "kinetic_energy": "Cu 64%, Te 26%"}, {"frequency_cm-1": 165, "symmetry": "B (⊥ b)", "relative_intensity": 0, "raman_active": true, "kinetic_energy": "Se 48%, Te 39%"}, {"frequency_cm-1": 172, "symmetry": "A (∥ b)", "relative_intensity": 1, "raman_active": true, "kinetic_energy": "Se 68%, Te 16%"}, {"frequency_cm-1": 177, "symmetry": "B (⊥ b)", "relative_intensity": 5, "raman_active": true, "kinetic_energy": "Se 47%, Cu 36%, Te 16%", "motion": "stretches Cu–Se"}, {"frequency_cm-1": 178, "symmetry": "A (∥ b)", "relative_intensity": 4, "raman_active": true, "kinetic_energy": "Se 65%, Cu 34%", "motion": "stretches Cu–Se"}, {"frequency_cm-1": 180, "symmetry": "A (∥ b)", "relative_intensity": 1, "raman_active": true, "kinetic_energy": "Se 73%, Cu 23%", "motion": "stretches Cu–Se"}, {"frequency_cm-1": 186, "symmetry": "B (⊥ b)", "relative_intensity": 10, "raman_active": true, "kinetic_energy": "Se 62%, Cu 34%", "motion": "stretches Cu–Se"}, {"frequency_cm-1": 197, "symmetry": "B (⊥ b)", "relative_intensity": 0, "raman_active": true, "kinetic_energy": "Se 85%"}, {"frequency_cm-1": 314, "symmetry": "B (⊥ b)", "relative_intensity": 100, "raman_active": true, "kinetic_energy": "Al 79%"}, {"frequency_cm-1": 322, "symmetry": "A (∥ b)", "relative_intensity": 28, "raman_active": true, "kinetic_energy": "Al 77%, Se 22%", "motion": "stretches Al–Se"}, {"frequency_cm-1": 331, "symmetry": "B (⊥ b)", "relative_intensity": 72, "raman_active": true, "kinetic_energy": "Al 75%, Se 24%", "motion": "stretches Al–Se"}, {"frequency_cm-1": 342, "symmetry": "A (∥ b)", "relative_intensity": 78, "raman_active": true, "kinetic_energy": "Al 89%"}, {"frequency_cm-1": 347, "symmetry": "B (⊥ b)", "relative_intensity": 84, "raman_active": true, "kinetic_energy": "Al 85%", "motion": "stretches Al–Se"}, {"frequency_cm-1": 359, "symmetry": "A (∥ b)", "relative_intensity": 20, "raman_active": true, "kinetic_energy": "Al 89%", "motion": "stretches Al–Se"}]}, "structure": {"cell": {"a": 12.59, "b": 5.707, "c": 5.71, "beta": 116.33}, "sites": [["Cu", "4c", 0.1308, 0, 0.8678], ["Al", "4c", 0.1294, 0.5241, 0.3908], ["Te", "2a", 0, 0.2559, 0], ["Se", "2b", 0, 0.7636, 0.5], ["Se", "4c", 0.25, 0.2647, 0.746]], "relaxed_in": "r²SCAN", "starting_structure": "a calculated one from the Open Quantum Materials Database"}, "ground_state": {"method": "r²SCAN", "program": "dft", "energy_above_hull_meV_per_atom": 16, "magnetic_order": "none"}, "notes_on_the_results": {"notes": ["The second strongest line, at 347 cm⁻¹, is 84% as strong as the strongest, so a small error could make them change places.", "The Born charges, as means over directions and each element's atoms, are 0.83 for Cu, 2.53 for Al, −1.33 for Te and −1.80 for Se. A line's dipole needn't follow from the mean Born charges, since their principal values run from −1.95 to −0.85 for Te and from −2.54 to −1.23 for Se."]}, "run_times": {"this_property": ["r²SCAN DFPT Γ-point phonons, permittivity and Born charges with their ground state (8 atoms, 128 k-points, further k-points of its own for the field's response): 79 s on 16 vCPUs (AMD EPYC)."]}}